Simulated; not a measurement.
{"formula": "Mn3Ir", "space_group": "Cmcm", "property": "magnetic moments under pressure", "method": {"name": "r²SCAN, from cells of slightly less and more volume with the shape and atoms relaxed, at 0 K", "program": "dft", "known_error": "In our tests of r²SCAN on three strongly magnetic metals, the net moment's fall with pressure was within 12% of the measured one in two of them, but three times too small in YFe₂, and in 29 crystals whose d ln m/d ln V was 1 or more, another meta-GGA found no magnetic order in half, and typically differed by a factor of two in the rest."}, "notes": ["r²SCAN can give V, Cr or Mn moments that are too large, or that the real metal lacks, and may then make it far too soft. In one test, on ten metals in which a third or more of the atoms were of those elements and had at least 1 μB, three bulk moduli were 24 to 43% below the measured ones, and the rest within 18%.", "The values leave out spin–orbit coupling.", "The remaining notes are on the crystal's structure and ground state.", "r²SCAN can give a metal moments that are too large, or that the real one lacks, and can choose the wrong order.", "r²SCAN's large moments on Mn made several metals' volumes over 5% too large in our tests."], "caution": "The crystal's structure or ground state is in some doubt; see the notes after the results.", "values": {"log_moment_slope_with_log_volume": 0.69, "hydrostatic_bulk_modulus_GPa": 138}, "structure": {"cell": {"a": 5.482, "b": 9.271, "c": 8.839}, "sites": [["Mn", "4a", 0, 0, 0], ["Mn", "4c", 0, 0.3285, 0.25], ["Mn", "8d", 0.25, 0.25, 0], ["Mn", "8g", 0.2481, 0.571, 0.25], ["Ir", "4b", 0, 0.5, 0], ["Ir", "4c", 0, 0.8202, 0.25]], "relaxed_in": "r²SCAN", "starting_structure": "a calculated one from the Alexandria database"}, "ground_state": {"method": "r²SCAN", "program": "dft", "energy_above_hull_meV_per_atom": 9, "magnetic_order": "ferrimagnetic"}, "notes_on_the_results": {"notes": ["With 2% less and more volume (steps of 0.02 in ln V), and the shape and atoms relaxed, in the same magnetic order, the pressure changes by +2.88 and −2.64 GPa, which is a bulk modulus of 138 GPa. Each 1% of volume changes a by 0.33%, b by 0.35% and c by 0.33%.", "The integral of the spin density's size, which is 3.00 μB per atom, changes by −1.41% when squeezed and by +1.34% when stretched, so d ln m/d ln V is 0.69. The net moment changes by −0.038 and +0.032 μB per formula unit.", "The remaining notes are on the crystal's structure and ground state.", "The crystal's relaxation began in space group P6_3/mmc with 16 atoms in the primitive cell, and didn't keep that symmetry.", "The crystal lies 9 meV per atom above another structure of this formula, one built by analogy with a form of Re₃Ir, in space group Pm-3m.", "A non-collinear magnetic order, of which none was calculated, is likely to be lower."]}, "run_times": {"this_property": ["r²SCAN relaxation in a fixed cell, 8 runs (16 atoms, 384 k-points, spin-polarised): from 21 s (2 steps) to 84 s (4 steps) on 16 vCPUs, summing to 7.2 min."]}}